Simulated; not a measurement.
{"formula": "Cu2PtAl", "space_group": "I-4m2", "property": "plasma frequency and Fermi velocity", "method": {"name": "r²SCAN", "program": "The DFT code and BoltzTraP2 26.3.1", "known_error": "In our tests on 28 metals, its plasma frequencies missed the measured ones by 13% in the median and were mostly too high, most of all in the magnets Fe and FeSn, at 1.7 and 2.6 times the measured."}, "notes": ["BoltzTraP2 interpolated the bands from 330 irreducible k-points. The sums over the Fermi surface are at 300 K, without spin–orbit coupling. The plasma frequency is Drude's, unscreened. All electrons are taken to have one mean free path λ, which isn't calculated. Correlations that make electrons heavier are left out."], "structure": {"cell": {"a": 3.763, "c": 7.336}, "sites": [["Cu", "2a", 0, 0, 0], ["Cu", "2c", 0, 0.5, 0.25], ["Pt", "2b", 0, 0, 0.5], ["Al", "2d", 0, 0.5, 0.75]], "relaxed_in": "r²SCAN", "starting_structure": "a calculated one from the Alexandria database"}, "values": {"plasma_frequency_eV": 7.1, "rms_fermi_velocity_1e5_m_per_s": 8.95, "resistivity_times_mean_free_path_1e-16_ohm_m2": 9.19, "lowest_plasma_frequency_eV": 6.27, "highest_plasma_frequency_eV": 8.52, "resistivity_times_mean_free_path_along_best_axis_1e-16_ohm_m2": 6.82, "resistivity_times_mean_free_path_along_worst_axis_1e-16_ohm_m2": 11.1}, "ground_state": {"method": "r²SCAN", "program": "dft", "energy_above_hull_meV_per_atom": 46, "magnetic_order": "none"}, "notes_on_the_results": {"notes": ["The plasma frequency is 6.27 eV in the ab plane and 8.52 along c, with a root mean square of 7.10. On their own k-mesh, these sums have 0.31 states per eV and atom at the Fermi level.", "The resistivity times λ is 11.1 × 10⁻¹⁶ Ω m² in the ab plane and 6.82 along c, with a harmonic mean of 9.19."]}, "run_times": {"this_property": ["r²SCAN single point with band energies, 3 runs (4 atoms, 864 k-points): from 14 s (bands at 163 k-points) to 18 s (bands at 320 k-points) on 4 vCPUs (AMD EPYC), summing to 50 s.", "BoltzTraP2, band interpolation and Boltzmann transport, 2 runs (4 atoms, 3 bands): 6 s (163 irreducible k-points) and 9 s (330 irreducible k-points) on 4 vCPUs (AMD EPYC).", "Together these used 4.3 vCPU-minutes."]}}